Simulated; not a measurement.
{"formula": "SrInGa3", "space_group": "Cmcm", "property": "orbital make-up of the electronic states", "method": {"name": "r²SCAN, with Löwdin's projections of the states", "program": "our DFT code", "known_error": "In our tests on 61 crystals, our DFT code and VASP agreed within 0.05 eV on a centre and 1 point on a share nine times in ten, but another choice of orbitals often changes a share by 10 to 60% of itself, and typically moves a centre by 0.1 eV, or by 0.3 for an early metal's d and 0.7 for a metal's p."}, "notes": ["Our DFT code projects the states on free atoms' orbitals, made orthogonal by Löwdin's method, and our own script averages over energy, so counts and shares are approximate.", "A shell's centre is the mean energy of the middle 80% of its filled states, over all its element's atoms, and its marks are the means around their 10% and 90% points. Its count includes its share of the bonds, so a formally empty shell has one too.", "Energies are from the Fermi level, and states are counted down to −17 eV. A shell may have gaps between its marks, so its centre is a mean and needn't be a level. Weight in a distant band can pull a mark far out, and the centre too.", "Densities of states are of both spins, and are converged to about 5%, except beside narrow peaks and in dips. Those at the Fermi level are averaged over about 0.1 eV, so beside a steep edge they take in its tail.", "The rest of the states lies in shells that aren't named, such as most elements' outer s, or in no orbital, as between the atoms. Most metals' empty p shells aren't projected on, so their neighbours' counts and shares take in part of that weight.", "The empty d shell of Sr is projected on for the shares, and not for the counts.", "The d shell of Sr is wide enough to take in part of the neighbours' states, so its weight at the Fermi level can be too high.", "These states are calculated without spin–orbit coupling, which would split In 5p."], "structure": {"cell": {"a": 4.591, "b": 23.852, "c": 4.333}, "sites": [["Sr", "4c", 0, 0.0783, 0.25], ["In", "4c", 0, 0.799, 0.25], ["Ga", "4c", 0, 0.3702, 0.25], ["Ga", "4c", 0, 0.4754, 0.25], ["Ga", "4c", 0, 0.6875, 0.25]], "relaxed_in": "r²SCAN", "starting_structure": "a calculated one from the Alexandria database"}, "values": {"filled_shells": {"In 5s": {"electrons_per_atom": 1.1, "centre_eV": -5.34, "lower_mark_eV": -9.1, "upper_mark_eV": -1.8}, "In 5p": {"electrons_per_atom": 1.8, "centre_eV": -3.39, "lower_mark_eV": -8.5, "upper_mark_eV": -0.8}, "Ga 4s": {"electrons_per_atom": 1.1, "centre_eV": -6.71, "lower_mark_eV": -9.3, "upper_mark_eV": -2.9}, "Ga 4p": {"electrons_per_atom": 2.4, "centre_eV": -2.88, "lower_mark_eV": -7.3, "upper_mark_eV": -0.7}}, "states_at_the_fermi_level_per_eV_per_atom": 0.29, "mean_states_per_eV_per_atom_in_ranges_from_the_fermi_level": {"−1.5 to 0 eV": 0.42, "−0.3 to 0 eV": 0.26, "0 to 0.3 eV": 0.35, "0 to 1.5 eV": 0.33}, "shares_at_the_fermi_level_percent": {"Ga 4p": 46, "Sr 4d": 28, "In 5p": 14, "In 5s": 5, "Ga 4s": 4, "the rest": 3}, "states_at_the_fermi_level_per_eV_per_atom_of_its_element": {"Sr 4d": 0.4, "In 5s": 0.067, "In 5p": 0.2, "Ga 4s": 0.021, "Ga 4p": 0.22}}, "ground_state": {"method": "r²SCAN", "program": "our DFT code", "energy_above_hull_meV_per_atom": 52, "magnetic_order": "none"}, "notes_on_the_results": {"notes": ["Within 1.5 eV of the Fermi level the density of states, per eV and atom and averaged over about 0.1 eV, is highest (0.57) at −1.05 eV. Within 1.5 eV of the Fermi level it is lowest (0.24) at −0.30 eV."]}, "run_times": {"this_property": ["Our DFT code, r²SCAN single point with density of states, 2 runs (10 atoms, 8×8×8 k-mesh, 15×15×15 k-mesh for the density of states): 76 to 94 s each on 16 vCPUs (Intel Xeon).", "Of these, the runs added for the analysis of the shells (methods run: r²SCAN) used 20 vCPU-minutes.", "Of these, the runs added for the analysis of the Fermi level (methods run: r²SCAN) used 25 vCPU-minutes.", "A calculation may also rest on runs that weren't added for it."]}}